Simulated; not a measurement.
{"formula": "GdPdBi", "space_group": "F-43m", "property": "the elastic constants, and the bulk, shear and Young's moduli", "method": {"name": "small strains, starting from the crystal as relaxed in revPBE", "program": "our DFT code", "run_in": "revPBE", "as_run": ["Our DFT code strained the relaxed crystal, in revPBE."], "in_general": "The cell is strained slightly along each independent direction, its atoms are relaxed, and the elastic constants are read from the stresses, in the ground state's own method and magnetic order. The moduli are Hill's means for a dense polycrystal at 0 K. They say how a perfect crystal gives at first, and nothing of when it yields or breaks. Our DFT code, VASP or ABINIT gives the forces and stresses, and our own scripts fit the constants to them. Outside our DFT code they also relax the atoms, and they correct VASP's stress for its cutoff."}, "notes": ["Our DFT code strained the relaxed crystal, in revPBE."], "values": {"bulk_modulus_in_GPa": 69, "shear_modulus_in_GPa": 33, "Young's_modulus_in_GPa": 85}, "structure": {"cell": {"a": 6.829}, "sites": [["Gd", "4a", 0, 0, 0], ["Pd", "4c", 0.25, 0.25, 0.25], ["Bi", "4b", 0.5, 0.5, 0.5]], "relaxed_in": "revPBE", "starting_structure": "a calculated one from the Materials Project"}, "notes_on_the_results": {"notes": ["Elastic constants in GPa (atoms relaxed under strains of about 2%, averaged over magnetic domains): C₁₁ = 112, C₁₂ = 47.8, C₄₄ = 33.5.", "A polycrystal, by Hill's mean: bulk modulus 69.2 GPa, shear modulus 32.9 GPa, Young's modulus 85.2 GPa, Poisson's ratio 0.29."]}, "run_times": {"this_calculation": ["Our DFT code, revPBE relaxation in a fixed cell for the elastic constants, 5 runs (6 atoms, 14×14×14 k-mesh, spin-polarised): from 30 s (1 step) to 3.8 min (3 steps) on 16 vCPUs (AMD EPYC), summing to 13 min."]}}